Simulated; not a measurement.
{"formula": "C12H12F4I2N2", "space_group": "P-1", "property": "electric field gradients and quadrupole couplings", "method": {"name": "r²SCAN+rVV10", "program": "dft", "known_error": "In our tests on 74 crystals, 83 quadrupole couplings of various elements lay typically 10% from the measured ones, and within 25% four times in five, though small ones can be far off."}, "notes": ["The gradients are for atoms at rest. Vzz is the tensor's principal value of largest size. A coupling is the size of eQVzz/h, for the isotope's tabulated quadrupole moment Q (Stone, IAEA, INDC(NDS)-0833, 2021). A site's number counts its element's sites in the structure's order.", "Spin–orbit coupling is left out, which can move the gradients at and beside I. In our tests it moved some heavy elements' by next to nothing, and Bi's in Bi₂Se₃ by over half.", "Our tests had no ²H, and no ¹⁴N in a molecule. Where water or a CH₃, NH₃ or NH₄ group turns, a measured coupling is an average, and can be far smaller.", "The remaining notes are on the crystal's structure and ground state.", "In a crystal of molecules, the gap in r²SCAN+rVV10 was typically 35 to 45% narrower than by G₀W₀ in our tests."], "values": {"sites": {"C1": {"Vzz_1e21_V_per_m2": 2.38, "asymmetry": 0.57}, "C2": {"Vzz_1e21_V_per_m2": -1.33, "asymmetry": 0.38}, "C3": {"Vzz_1e21_V_per_m2": 4.11, "asymmetry": 0.56}, "C4": {"Vzz_1e21_V_per_m2": 2.3, "asymmetry": 0.49}, "C5": {"Vzz_1e21_V_per_m2": 4.17, "asymmetry": 0.55}, "C6": {"Vzz_1e21_V_per_m2": 2.25, "asymmetry": 0.48}, "C7": {"Vzz_1e21_V_per_m2": 2.33, "asymmetry": 0.55}, "C8": {"Vzz_1e21_V_per_m2": 4.15, "asymmetry": 0.54}, "C9": {"Vzz_1e21_V_per_m2": 2.42, "asymmetry": 0.51}, "C10": {"Vzz_1e21_V_per_m2": 4.01, "asymmetry": 0.59}, "C11": {"Vzz_1e21_V_per_m2": 2.33, "asymmetry": 0.54}, "C12": {"Vzz_1e21_V_per_m2": -1.33, "asymmetry": 0.34}, "H1": {"Vzz_1e21_V_per_m2": 2.74, "asymmetry": 0.04, "isotope": "2H", "quadrupole_coupling_size_MHz": 0.189, "highest_NQR_line_MHz": 0.144}, "H2": {"Vzz_1e21_V_per_m2": 2.74, "asymmetry": 0.04, "isotope": "2H", "quadrupole_coupling_size_MHz": 0.19, "highest_NQR_line_MHz": 0.144}, "H3": {"Vzz_1e21_V_per_m2": 2.71, "asymmetry": 0.04, "isotope": "2H", "quadrupole_coupling_size_MHz": 0.188, "highest_NQR_line_MHz": 0.143}, "H4": {"Vzz_1e21_V_per_m2": 2.71, "asymmetry": 0.04, "isotope": "2H", "quadrupole_coupling_size_MHz": 0.187, "highest_NQR_line_MHz": 0.142}, "H5": {"Vzz_1e21_V_per_m2": 2.71, "asymmetry": 0.05, "isotope": "2H", "quadrupole_coupling_size_MHz": 0.187, "highest_NQR_line_MHz": 0.142}, "H6": {"Vzz_1e21_V_per_m2": 2.75, "asymmetry": 0.03, "isotope": "2H", "quadrupole_coupling_size_MHz": 0.19, "highest_NQR_line_MHz": 0.144}, "H7": {"Vzz_1e21_V_per_m2": 2.71, "asymmetry": 0.04, "isotope": "2H", "quadrupole_coupling_size_MHz": 0.187, "highest_NQR_line_MHz": 0.143}, "H8": {"Vzz_1e21_V_per_m2": 2.72, "asymmetry": 0.05, "isotope": "2H", "quadrupole_coupling_size_MHz": 0.188, "highest_NQR_line_MHz": 0.143}, "H9": {"Vzz_1e21_V_per_m2": 2.71, "asymmetry": 0.05, "isotope": "2H", "quadrupole_coupling_size_MHz": 0.187, "highest_NQR_line_MHz": 0.143}, "H10": {"Vzz_1e21_V_per_m2": 2.71, "asymmetry": 0.05, "isotope": "2H", "quadrupole_coupling_size_MHz": 0.187, "highest_NQR_line_MHz": 0.143}, "H11": {"Vzz_1e21_V_per_m2": 2.71, "asymmetry": 0.04, "isotope": "2H", "quadrupole_coupling_size_MHz": 0.187, "highest_NQR_line_MHz": 0.142}, "H12": {"Vzz_1e21_V_per_m2": 2.72, "asymmetry": 0.05, "isotope": "2H", "quadrupole_coupling_size_MHz": 0.188, "highest_NQR_line_MHz": 0.143}, "N1": {"Vzz_1e21_V_per_m2": -8.61, "asymmetry": 0.0, "isotope": "14N", "quadrupole_coupling_size_MHz": 4.25, "highest_NQR_line_MHz": 3.2}, "N2": {"Vzz_1e21_V_per_m2": -8.63, "asymmetry": 0.01, "isotope": "14N", "quadrupole_coupling_size_MHz": 4.26, "highest_NQR_line_MHz": 3.21}, "I1": {"Vzz_1e21_V_per_m2": 132, "asymmetry": 0.07, "Vzz_axis": "towards a neighbouring C", "isotope": "127I", "quadrupole_coupling_size_MHz": 2188, "highest_NQR_line_MHz": 656}, "I2": {"Vzz_1e21_V_per_m2": 132, "asymmetry": 0.1, "Vzz_axis": "towards a neighbouring C", "isotope": "127I", "quadrupole_coupling_size_MHz": 2198, "highest_NQR_line_MHz": 658}, "F1": {"Vzz_1e21_V_per_m2": 28.2, "asymmetry": 0.15}, "F2": {"Vzz_1e21_V_per_m2": 28.1, "asymmetry": 0.15}, "F3": {"Vzz_1e21_V_per_m2": 28.1, "asymmetry": 0.14}, "F4": {"Vzz_1e21_V_per_m2": 28.3, "asymmetry": 0.14}}}, "structure": {"cell": {"a": 6.835, "b": 10.527, "c": 11.103, "alpha": 106.59, "beta": 93.47, "gamma": 104.91}, "sites": [["C", "2i", 0.0272, 0.2966, 0.2598], ["C", "2i", 0.0317, 0.6909, 0.2589], ["C", "2i", 0.0767, 0.7189, 0.1475], ["C", "2i", 0.176, 0.1373, 0.1251], ["C", "2i", 0.1881, 0.7447, 0.3608], ["C", "2i", 0.2249, 0.4154, 0.2737], ["C", "2i", 0.22, 0.1757, 0.3498], ["C", "2i", 0.2686, 0.7985, 0.1394], ["C", "2i", 0.378, 0.2537, 0.1431], ["C", "2i", 0.3812, 0.822, 0.3521], ["C", "2i", 0.4163, 0.2972, 0.3678], ["C", "2i", 0.4254, 0.8517, 0.2412], ["H", "2i", 0.0472, 0.6843, 0.6555], ["H", "2i", 0.069, 0.1316, 0.0455], ["H", "2i", 0.0818, 0.7154, 0.8214], ["H", "2i", 0.1424, 0.1913, 0.4336], ["H", "2i", 0.219, 0.4628, 0.1985], ["H", "2i", 0.205, 0.0369, 0.1077], ["H", "2i", 0.2496, 0.4959, 0.3652], ["H", "2i", 0.2555, 0.0771, 0.332], ["H", "2i", 0.3794, 0.3023, 0.0683], ["H", "2i", 0.4341, 0.3768, 0.4593], ["H", "2i", 0.4471, 0.7384, 0.6365], ["H", "2i", 0.4899, 0.7863, 0.8576], ["N", "2i", 0.0778, 0.1652, 0.2402], ["N", "2i", 0.4025, 0.3605, 0.2665], ["I", "2i", 0.2539, 0.4441, 0.7315], ["I", "2i", 0.2827, 0.0197, 0.7675], ["F", "2i", 0.0652, 0.3321, 0.9565], ["F", "2i", 0.157, 0.7182, 0.4706], ["F", "2i", 0.2991, 0.8244, 0.0292], ["F", "2i", 0.4743, 0.1331, 0.5462]], "relaxed_in": "r²SCAN+rVV10", "starting_structure": "a measured one from the Crystallography Open Database"}, "ground_state": {"method": "r²SCAN+rVV10", "program": "dft", "energy_above_hull_meV_per_atom": 366, "magnetic_order": "none"}, "notes_on_the_results": {"notes": ["By Löwdin's projections, I1's p orbital along the axis of Vzz holds 0.98 electrons, and the two across it 1.94 each on average; I2's p orbital along the axis of Vzz holds 0.98 electrons, and the two across it 1.94 each on average. These counts move charge from anions to cations, so they compare only between sites with like neighbours, and to about 0.03 electron. In our tests such counts followed large changes of a gradient, but not always those of about 10%."]}, "run_times": {"this_property": ["r²SCAN+rVV10 single point with electric field gradients (64 atoms, 72 k-points): 60 s on 16 vCPUs (Intel Xeon).", "r²SCAN+rVV10 single point (64 atoms, 72 k-points): 2.2 min on 16 vCPUs (Intel Xeon).", "Together these used 51 vCPU-minutes."]}}